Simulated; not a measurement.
{"formula": "InGaAs2", "space_group": "R3m", "property": "lattice thermal conductivity", "of": {"temperature_K": 300}, "method": {"name": "the phonons' Boltzmann equation with three-phonon, four-phonon and isotope scattering, and wave-like tunnelling between branches, on forces from r²SCAN+rVV10", "program": "The DFT code, phono3py 4.13 and FourPhonon 1.3, with our own scripts for the force constants", "known_error": "In our test of r²SCAN near 300 K on 44 crystals that are bonded in three dimensions, it lay typically 13% above single crystals' measured values and 50% above polycrystals', and one in ten was off by a factor of 2."}, "notes": ["In and Ga are ordered here on sites with like surroundings, over which a real sample may mix them at random. The conductivity is the ordered model's. Scattering by disorder is left out, so the disordered alloy's may be several times lower, above all where it mixes unlike masses.", "The conductivity is a mean over directions, for the perfect lattice as it is at 0 K, whether or not that survives to this temperature.", "The force constants were fitted to the forces in 150 randomly displaced supercells, without the long-range forces of Born charges, for which the crystal's gap in r²SCAN+rVV10 is too narrow.", "The strongest bonds set the cubic forces' share, which says little of a loosely held atom.", "The carriers' medians are weighted by the heat that each mode carries, and that of the free path needn't be the product of the other two. These medians follow whichever modes still carry the heat, so more scattering can raise them.", "Branches are counted from the lowest at each wavevector.", "The phonons' mesh has 3,249 wavevectors, and a listed mode's share of the heat is that of all its equivalent wavevectors together. The modes nearest Γ also stand for the longer waves that the mesh misses, so their shares, and those of the lowest frequencies, depend on the mesh.", "The grains' walls are taken to scatter every phonon. The values by axis within one grain have the bulk crystal's tunnelling.", "An element's sites are numbered in the order in which the structure lists them.", "Wavevectors q are in the reciprocal axes of the conventional cell."], "caution": "The crystal's structure or ground state is in some doubt; see the notes after the results.", "values": {"conductivity_W_per_m_K": 20, "conductivity_by_axis_W_per_m_K": {"a": 20, "b": 20, "c": 18}, "isotopically_pure_conductivity_W_per_m_K": 20, "conductivity_in_100_nm_grains_W_per_m_K": 8.5, "conductivity_by_axis_within_one_100_nm_grain_W_per_m_K": {"a": 9.3, "b": 9.3, "c": 6.9}, "frequency_below_which_heat_is_carried_in_100_nm_grains_cm-1": {"50%": 63, "90%": 140}, "percent_of_heat_by_the_lowest_three_branches_in_100_nm_grains": 55, "lattice_thermal_diffusivity_mm2_per_s": 13, "isochoric_heat_capacity_MJ_per_m3_K": 1.54, "heat_carriers": {"median_free_path_nm": 160, "median_speed_km_per_s": 2.3, "median_lifetime_ps": 76, "percent_of_heat_capacity_that_carries_half_the_heat": 1.8}, "frequency_below_which_heat_is_carried_cm-1": {"50%": 45, "90%": 101}, "percent_of_heat_by_frequency_cm-1": {"0 to 20": 10, "20 to 40": 31, "40 to 60": 28, "60 to 80": 13, "80 to 100": 8, "100 to 120": 4, "120 to 140": 2, "over 140": 5}, "percent_of_heat_by_branch": {"1": 26, "2": 26, "3": 21, "4": 9, "5": 15, "6": 2, "7 to 12": 2}, "modes_that_carry_the_most_heat": [{"branch": 3, "at": "q = (1/19, 0, 0)", "equivalent_wavevectors": 6, "frequency_cm-1": 23, "speed_km_per_s": 4.7, "lifetime_ps": 270, "percent_of_heat": 4.0}, {"branch": 3, "at": "q = (1/19, 0, 1/3)", "equivalent_wavevectors": 6, "frequency_cm-1": 32, "speed_km_per_s": 4.4, "lifetime_ps": 230, "percent_of_heat": 2.9}, {"branch": 1, "at": "q = (1/19, 0, 0)", "equivalent_wavevectors": 6, "frequency_cm-1": 11, "speed_km_per_s": 2.4, "lifetime_ps": 690, "percent_of_heat": 2.6}, {"branch": 3, "at": "q = (1/19, 1/19, 1/3)", "equivalent_wavevectors": 12, "frequency_cm-1": 45, "speed_km_per_s": 4.2, "lifetime_ps": 120, "percent_of_heat": 2.2}, {"branch": 3, "at": "q = (0, 1/19, 1/3)", "equivalent_wavevectors": 6, "frequency_cm-1": 34, "speed_km_per_s": 4.5, "lifetime_ps": 140, "percent_of_heat": 1.9}, {"branch": 2, "at": "q = (1/19, 0, 0)", "equivalent_wavevectors": 6, "frequency_cm-1": 12, "speed_km_per_s": 2.6, "lifetime_ps": 360, "percent_of_heat": 1.6}, {"branch": 3, "at": "q = (0, 0, 1/3)", "equivalent_wavevectors": 2, "frequency_cm-1": 27, "speed_km_per_s": 4.9, "lifetime_ps": 190, "percent_of_heat": 1.3}, {"branch": 1, "at": "q = (1/19, 0, 1/3)", "equivalent_wavevectors": 6, "frequency_cm-1": 19, "speed_km_per_s": 2.7, "lifetime_ps": 280, "percent_of_heat": 1.3}], "heat_capacity_weighted_anharmonic_linewidth_percent_of_frequency": 0.79, "cubic_forces_at_classical_thermal_displacements_percent_of_harmonic": 17, "four_phonon_percent_of_heat_carrying_phonons_scattering": 13, "tunnelling_percent_of_conductivity": 0}, "measured": ["Measured on In0.5Ga0.5As (alloy, F-43m): thermal conductivity 0.05 W/(cm K) (polycrystal, lattice part, minimum of the alloy series).", "Measured on In0.5Ga0.5As (alloy, F-43m): thermal conductivity 0.05 W/(cm K), or 5 W/(m K) (polycrystal, lattice part, minimum of the alloy series)."], "structure": {"cell": {"a": 4.147, "c": 20.384}, "sites": [["In", "3a", 0, 0, 0], ["Ga", "3a", 0, 0, 0.4995], ["As", "3a", 0, 0, 0.1291], ["As", "3a", 0, 0, 0.619]], "relaxed_in": "r²SCAN+rVV10", "starting_structure": "a calculated one from the Alexandria database"}, "ground_state": {"method": "r²SCAN+rVV10", "program": "dft", "energy_above_hull_meV_per_atom": 34, "magnetic_order": "none"}, "notes_on_the_results": {"notes": ["The conductivity would be 17% higher without four-phonon scattering, and 3% lower in the relaxation-time approximation.", "Our own correction for the longest sound waves, which phono3py's mesh samples poorly, gives 9% of the conductivity.", "By the fitted force constants, the lowest optical mode at Γ is 50 cm⁻¹, moving the atoms mostly perpendicular to c, with 43% of its kinetic energy on As (28% on As1 and 15% on As2), 29% on In and 28% on Ga; and the lowest mode of the waves that double the cell, at q = (0, 0, 3/2), is 38 cm⁻¹, moving the atoms mostly perpendicular to c, with 55% of its kinetic energy on In and 38% on As (33% on As2). Under 40 cm⁻¹ the fit can be off by tens of cm⁻¹, and can hide a weak instability.", "A separate calculation of its harmonic spectrum, by frozen waves, found no imaginary mode at its own wavevectors.", "The remaining notes are on the crystal's structure and ground state.", "Another structure of this formula, one from Alexandria in space group I-42d, lies 25 meV per atom below the crystal.", "In r²SCAN+rVV10, a gap as narrow as this crystal's is often half the real one, or less."]}, "run_times": {"this_property": ["Drawing of randomly displaced supercells: 1 s on 4 vCPUs (AMD EPYC).", "r²SCAN+rVV10 single point, 150 runs: from 9 s (16 atoms, 48 k-points) to 58 s (32 atoms, 75 k-points) on 16 vCPUs, summing to 52 min.", "r²SCAN+rVV10 single point, 4 runs (16 atoms, 3×3×3 k-mesh): 22 to 28 s each on 4 vCPUs (AMD EPYC), summing to 96 s.", "phono3py and FourPhonon, phonon Boltzmann transport with three-phonon scattering and randomly sampled four-phonon processes, after a fit of force constants to given forces (4 atoms, 3,249 three-phonon q-points): 2.6 min on 16 vCPUs (AMD EPYC).", "Together these used 15 vCPU-hours."]}}